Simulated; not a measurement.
{"formula": "TlPbFeF6", "space_group": "P3", "property": "band gap", "method": {"name": "HSE06, without phonons or spin–orbit coupling, but for the values that name the coupling", "program": "dft", "known_error": "In our tests on 44 magnetic insulators of 3d metals, HSE06 missed the measured gap, mostly an edge of absorption, by 0.7 eV on average, and was usually too wide."}, "notes": ["Whether the gap is direct is judged in the zone of the magnetic cell, which is twice as large as the crystal's primitive cell and folds its bands.", "Excitations within a partly filled d shell can absorb light far below this gap.", "That is with the moments along c, and is only an estimate, since a magnet's band edges may be other states in the two methods.", "The remaining notes are on the crystal's structure and ground state.", "r²SCAN+U can choose the wrong magnetic order, or give one to a crystal that really has none."], "structure": {"cell": {"a": 5.814, "c": 4.858}, "sites": [["Tl", "1a", 0, 0, 0], ["Pb", "1b", "1/3", "2/3", 0.4955], ["Fe", "1c", "2/3", "1/3", 0.6406], ["F", "3d", 0.3533, 0.2326, 0.4211], ["F", "3d", 0.4686, 0.0013, 0.8486]], "relaxed_in": "r²SCAN+U (U = 2.5 eV on Fe)", "starting_structure": "a calculated one from the Alexandria database"}, "values": {"band_gap_eV": 3.78, "gap_type": "indirect", "least_direct_gap_eV": 3.84, "band_gap_with_spin_orbit_eV": 3.75, "sizes_of_the_largest_moments_within_atomic_spheres_μB": {"Fe": 4.1}}, "ground_state": {"method": "r²SCAN+U", "program": "dft", "energy_above_hull_meV_per_atom": 31, "band_gap_eV": 2.93, "band_gap_with_spin_orbit_eV": 2.9, "magnetic_order": "antiferromagnetic"}, "notes_on_the_results": {"notes": ["The gap with spin–orbit coupling is HSE06's, less the 0.03 eV that the coupling takes from the gap in r²SCAN+U on this structure."]}, "run_times": {"this_property": ["HSE06 single point with band energies (18 atoms, 36 k-points, bands at 8 k-points, spin-polarised): 2.9 min on 16 vCPUs (Intel Xeon)."]}}